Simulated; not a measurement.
{"formula": "Cs2O", "space_group": "R-3m", "property": "point defect", "of": {"defect": "K on Cs's site"}, "method": {"name": "HSE06 supercell at one k-point, with the atoms held where r²SCAN+rVV10 left them after a search in PBEsol, and corrected for its size", "program": "VASP 6.6.1, with our DFT code for the band gap and the permittivities, and pydefect 0.10.1 for the correction"}, "notes": ["Charges from +4 to −2 were calculated, in a supercell of 48 atoms whose images lie 11.5 Å apart. There, at one mean-value k-point, away from Γ, VASP relaxed 24 defect structures with PBEsol, and then, with r²SCAN+rVV10, the best at each charge that the defect held. A relaxation stops, often at its first step in the second functional, once it is predicted to gain under 4 meV more in the first or 8 meV in the second, and that gain is counted. One that runs out of steps may have up to 50 meV left. The size correction (after Kumagai and Oba) uses a static permittivity of 5.5 to 13.6 by axis.", "An electron that might trap itself beside it wasn't sought. This K has no valence electron left to give once the defect's charge is 0, so at +2 the further holes are on the host's atoms. Only the nearest neighbours are listed, so longer bonds may be left out.", "The remaining notes are on the crystal's structure and ground state.", "The gap in r²SCAN+rVV10 is typically 20 to 30% too narrow, by our tests."], "caution": "Some of these results are doubtful; see the notes after them.", "values": {"host_band_gap_eV": 2.26, "stable_charges": null, "transition_levels": [{"charges": "+2/0", "above_valence_band_eV": null, "below_conduction_band_eV": null}]}, "structure": {"cell": {"a": 4.132, "c": 19.421}, "sites": [["Cs", "6c", 0, 0, 0.2553], ["O", "3a", 0, 0, 0]], "relaxed_in": "r²SCAN+rVV10", "starting_structure": "a measured one from the Crystallography Open Database"}, "ground_state": {"method": "r²SCAN+rVV10", "program": "our DFT code", "energy_above_hull_meV_per_atom": 0, "magnetic_order": "none"}, "notes_on_the_results": {"notes": ["VASP then ran HSE06 on four of the defect's structures and on the perfect cell, with the atoms held. Those are the states that were stable in r²SCAN or might become so, and the hybrid hasn't tested any other charge. The valence-band top is the perfect cell's highest level, moved by r²SCAN's step from its k-point to the true top, and the gap of 2.3 eV is HSE06's by our DFT code.", "The study in r²SCAN has these doubts. A hole traps itself beside it by 0.25 eV, and in the perfect crystal by 0.23 eV, so the defect hardly binds it, and the energy and levels at a charge of +1 aren't counted. The hybrid ran only on its structures, so a level beside a charge of +1 isn't settled here either.", "As the Fermi level rises through the gap, the defect's charge seems to go from +2 to 0. (+2/0) isn't settled, and came out 0.16 eV above the valence-band top and 2.10 eV below the conduction-band bottom. It takes more than one electron at once (negative U), and there the charge +1 lies 0.12 eV higher. No negative state was found to be stable in the gap (though the crossing (0/−1) lies only 0.09 eV inside the conduction band).", "Counting from the valence-band top, the study from r²SCAN+rVV10's energies, in the same gap, has (+1/0) at 0.25 eV. That study's energy at a charge of +1 isn't plain r²SCAN's, whose self-interaction tends to spread a carrier. The trapped hole's energy is taken from its orbital, as calculated in the same structure without that carrier. Not all of that study's levels are settled.", "At a charge of 0, it has 3 O at 2.65 Å, where Cs had 3 O at 2.83 Å, and lies 0.3 Å off the site. At a charge of +2, it has 3 O at 2.52 to 2.57 Å, where Cs had 3 O at 2.83 Å, and lies 0.7 Å off the site, and 2 O atoms have moved 1.3 to 1.4 Å towards the defect's site, and two O have formed a bond of 1.53 Å.", "That near the valence-band top, and at so high a charge, (+2/0) may not lie in the gap at all, given the error of the correction for the cell's size."], "on_the_method": {"known_error": "This sort of defect wasn't checked systematically, but donors' levels deeper than 0.1 eV were 0.3 eV from measured ones on average, and anion vacancies' 0.5 eV."}}, "run_times": {"this_property": ["Our DFT code, r²SCAN single point, 2 runs (3 atoms): 4 s (108 k-points) and 6 s (500 k-points) on 4 vCPUs (AMD EPYC).", "Our DFT code, r²SCAN single point with band energies, 3 runs (3 atoms, 108 k-points): from 4 s (bands at 11 k-points) to 5 s (bands at 19 k-points) on 4 vCPUs (AMD EPYC), summing to 14 s.", "Our DFT code, HSE06 single point with band energies (3 atoms, 108 k-points, bands at 1 k-point): 6 s on 16 vCPUs (AMD EPYC).", "Our DFT code, r²SCAN single point with band energies (3 atoms, 196 k-points, bands at 4 k-points): 3 s on 4 vCPUs (AMD EPYC 9R45).", "Our DFT code, r²SCAN DFPT Γ-point phonons, permittivity and Born charges with their ground state (3 atoms, 196 k-points, further k-points of its own for the field's response): 29 s on 4 vCPUs (Intel Xeon Platinum 8488C).", "pydefect, finite-size charge corrections, 30 runs: 2 to 3 s each on 4 vCPUs, summing to 70 s.", "Its runs, timed or not, include those on the perfect crystal, and the semilocal search for the defect's structures."]}}